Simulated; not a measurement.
{"series": "Al adatoms on α-Al₂O₃(0001), with different endings", "what_changes": "the surface's ending", "about": "These values are gathered from the members' own records, and the series may have further members that aren't given here. A pair of members is compared in the methods that have both. The methods disagree on it if two put it in opposite orders, each by more than any stated margin, and it's otherwise too close to tell if one is within that margin. Signs are counted likewise. A percentage is null where the mean size is within the margin. Agreement between methods doesn't show that they're right.", "quantities": [{"quantity": "adsorption energy, in eV", "methods_and_checks": ["Plane-wave PAW in the DFT code. Sites and paths were searched on a learned potential that was corrected to each member's first method, and were converged in every semilocal one, while any hybrid's values are single points. An adsorption energy is from the clean slab and the free atom, and is negative where the atom binds. Against 26 measured adsorption energies of metal atoms, nearly all on metals, r²SCAN+rVV10's median error is 26% (0.53 eV; always guessing the measured median gives 15%), and it binds too strongly in 21. That misses our mark of 10%."], "members": [{"member": "bare α-Al₂O₃(0001)", "r²SCAN+rVV10": -2.888, "rev-vdW-DF2": -2.624, "PBEsol": -2.739, "HSE06+D3(BJ)": -2.714}, {"member": "hydroxylated α-Al₂O₃(0001), with 15.3 bridging OH per nm²", "note": "Its own record lists a doubt, and the adatom is only metastable on the surface. The search's lowest site opens no bond of the surface's caps. A separate start, with the atom inside one of the surface's bonds to H, ended with one O–H bond open, 2.15 eV lower in r²SCAN+rVV10. So any barriers are those of a metastable adatom, and the barrier to that reaction wasn't calculated. Any adsorption energy in this series is that of the opened structure.", "r²SCAN+rVV10": -3.415, "rev-vdW-DF2": -3.052, "PBEsol": -3.123}], "agreement": {"margin": 0.02, "all methods": {"on_each_member's_sign": {"agree": 2, "disagree": 0}, "on_each_pair's_order": {"agree": 1, "disagree": 0}}, "rev-vdW-DF2 against r²SCAN+rVV10": {"on_each_member's_sign": {"agree": 2, "disagree": 0}, "on_each_pair's_order": {"agree": 1, "disagree": 0}, "mean_difference": 0.313, "mean_absolute_difference_as_percent_of_the_mean_size": 9.9, "mean_absolute_difference_in_changes_between_members_as_percent_of_their_mean_size": 18.8}, "PBEsol against r²SCAN+rVV10": {"on_each_member's_sign": {"agree": 2, "disagree": 0}, "on_each_pair's_order": {"agree": 1, "disagree": 0}, "mean_difference": 0.22, "mean_absolute_difference_as_percent_of_the_mean_size": 7.0, "mean_absolute_difference_in_changes_between_members_as_percent_of_their_mean_size": 27.1}}}]}